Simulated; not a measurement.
{"formula": "Ba2ZnIn3", "space_group": "Cm", "property": "Bader charges", "method": {"name": "r²SCAN, with Bader's analysis of the density", "program": "our DFT code", "known_error": "In our tests on over 100 crystals, our DFT code's and VASP's mean charges of an element differed by 0.01 e in the median, and by about 0.3 e at most, in perchlorates, where our DFT code's match a calculation with all the electrons."}, "notes": ["A Bader charge is not an oxidation state: in a salt it's usually smaller, and in an alloy it also counts how the atoms share the space.", "Our own script averages the atoms' charges, and gives any maximum of the density on a bond between two like atoms of a non-metal or metalloid to those atoms.", "Electrons between the atoms, as in an electride, count as an atom's unless the density has a maximum there."], "structure": {"cell": {"a": 12.029, "b": 5.131, "c": 8.532, "beta": 135.03}, "sites": [["Ba", "2a", 0, 0, 0], ["Ba", "2a", 0.1038, 0, 0.6036], ["Zn", "2a", 0.3846, 0, 0.5588], ["In", "2a", 0.3907, 0, 0.2138], ["In", "2a", 0.7012, 0, 0.01], ["In", "2a", 0.7219, 0, 0.4019]], "relaxed_in": "r²SCAN", "starting_structure": "a calculated one from the Alexandria database"}, "values": {"mean_charges_e": {"Ba": 1.17, "Zn": -0.45, "In": -0.63}, "mean_basin_volumes_Å3": {"Ba": 29.8, "Zn": 25.7, "In": 33.6}}, "ground_state": {"method": "r²SCAN", "program": "our DFT code", "energy_above_hull_meV_per_atom": 16, "magnetic_order": "none"}, "run_times": {"this_property": ["Our DFT code, r²SCAN single point with Bader charges (6 atoms, 500 k-points): 49 s on 4 vCPUs (AMD EPYC)."]}}